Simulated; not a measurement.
{"formula": "Cs2Ac2PuO6", "space_group": "C2/m", "property": "relaxed structure and formation energy", "method": {"name": "r²SCAN", "program": "dft", "known_error": "On compounds of Pa to Cm in our tests, with or without rVV10, it missed over 50 measured formation enthalpies by 0.07 to 0.08 eV per atom and 147 volumes by 2.2% on average."}, "notes": ["A learned potential took the relaxation's first steps, and DFT finished it. No distortion of lower symmetry was looked for, except any that an order of spins or orbitals brings, so the crystal may be unstable against one.", "The values with spin–orbit coupling rest on a further run, with no atom moved and the spins started along c. All the others leave it out. With Pa to Cm we haven't tested the coupling's effect on the formation energy against measurement, and it can differ much between functionals and between programs.", "The hull is built from a list of measured and predicted phases of these elements, in the same method. Most of those were relaxed by a learned potential and then loosely by DFT, which in a few left the potential's cell as it was.", "In our tests the cohesive energies of Th to Cm missed by up to 1 eV per atom.", "The density takes Pu's mass number as 244.", "A label such as O1 counts that element's sites, in the structure's order.", "The formation energy is relative to bcc Cs, fcc Ac, distorted δ-Pu (not its usual form, antiferromagnetic in r²SCAN, unlike the real metal) and O₂ molecules.", "Our list of phases has no other structure of this formula, so none was compared.", "A partly filled 5f shell has several states in r²SCAN, and a calculation can end in one that is up to 0.1 eV per atom above the lowest, with another gap and another ranking of the magnetic orders.", "The moments on plutonium are the spins alone, without the orbital moment, which opposes the spin and is usually as large or larger. The real moments on plutonium, and their order, may be quite different, or they may vanish.", "Actinium and plutonium have no stable isotopes, so this crystal is radioactive.", "With spin–orbit coupling a gap in r²SCAN is usually too narrow, so it needn't be nearer the real one than the gap without.", "r²SCAN can choose the wrong magnetic order, or give one to a crystal that really has none."], "caution": "Some of these results are doubtful; see the notes after them.", "structure": {"cell": {"a": 6.557, "b": 11.245, "c": 7.274, "beta": 105.8}, "sites": [["Cs", "4g", 0, 0.1652, 0], ["Ac", "4h", 0, 0.3345, 0.5], ["Pu", "2c", 0, 0, 0.5], ["O", "4i", 0.2413, 0, 0.3378], ["O", "8j", 0.1981, 0.1574, 0.6574]], "relaxed_in": "r²SCAN", "before_relaxation": {"source": "a calculated one from the Alexandria database", "space_group": "C2/m", "cell": {"a": 6.566, "b": 11.262, "c": 7.34, "beta": 105.33}, "sites": [["Cs", "4g", 0, 0.1639, 0], ["Ac", "4h", 0, 0.3349, 0.5], ["Pu", "2c", 0, 0, 0.5], ["O", "4i", 0.2439, 0, 0.3382], ["O", "8j", 0.1967, 0.1559, 0.6559]]}}, "values": {"formation_energy_eV_per_atom": -2.919, "energy_above_hull_meV_per_atom": 50, "cohesive_energy_eV_per_atom": 5.53, "band_gap_eV": 1.35, "gap_is_direct": true, "least_direct_gap_eV": 1.35, "density_g_per_cm3": 6.82, "volume_Å3_per_atom": 23.46, "magnetic_order": "ferromagnetic", "kind_of_order_is_decided_in_this_method": false, "net_moment_μB_per_formula_unit": 4.0, "formation_energy_with_spin_orbit_eV_per_atom": -2.929, "band_gap_with_spin_orbit_eV": 1.11, "dimensions_of_bonding": 3, "is_polar": false, "nearest_neighbours_Å": {"Pu–O": 2.22, "Ac–O": 2.48, "Cs–O": 3.11}, "neighbours": {"Cs": "6 O (2 at 3.11, 2 at 3.14 and 2 at 3.38 Å)", "Ac": "6 O (2 at 2.48, 2 at 2.54 and 2 at 2.58 Å)", "Pu": "6 O (2 at 2.22 and 4 at 2.31 Å) [PuO₆ octahedron, angles 80 to 100°]", "O1": "1 Pu at 2.22 Å, 2 Ac at 2.58 Å and 2 Cs at 3.14 Å", "O2": "1 Pu at 2.31 Å, 2 Ac at 2.48 and 2.54 Å and 2 Cs at 3.11 and 3.38 Å"}, "shortest_distances_of_other_pairs_Å": {"Cs–Cs": 3.72, "Ac–Ac": 3.72, "Ac–Pu": 3.76}, "lowest_mixture_of_other_formulas": [{"formula": "CsAcO2", "space_group": "P6_3/mmc", "share_of_atoms": 0.485, "formation_energy_eV_per_atom": -2.734, "structure_is_by_analogy": true}, {"formula": "Ac2Pu2O7", "space_group": "Fd-3m", "share_of_atoms": 0.333, "formation_energy_eV_per_atom": -3.606, "structure_is_from": "Alexandria"}, {"formula": "Cs2PuO3", "space_group": "Cmc2_1", "share_of_atoms": 0.182, "formation_energy_eV_per_atom": -2.426, "structure_is_by_analogy": true}], "energy_above_that_mixture_meV_per_atom": 50}, "notes_on_the_results": {"notes": ["The lowest orders that were compared lie within 1 meV per magnetic atom of each other, so in this method the crystal would order only below about 10 K, if at all, unless other pairs of spins couple more strongly.", "Through its 6 O, Ac shares edges with 3 Ac and 3 Pu. Through its 6 O, Pu shares edges with 6 Ac. That count leaves out Cs.", "The magnetic order is undecided, since the lowest states are too close to rank with confidence.", "The band gap is direct, at the zone-boundary point k = (0, 1, 0). Both edges of the gap belong to the majority spin. r²SCAN puts the filled 5f levels of plutonium too high and the empty ones too low, so the real gap may be much wider than r²SCAN's, as it was by 1.5 to 2 eV in our tests of three dioxides. Here k is in the reciprocal axes of the conventional cell."]}, "run_times": {"relaxation_and_ground_state": ["The learned potential PET-OMat, first guess at the structure, which DFT may not use (11 atoms): 8 s on 4 vCPUs (AMD EPYC).", "r²SCAN single point, 9 runs (spin-polarised): from 28 s (11 atoms, 24 k-points, light settings) to 74 s (11 atoms, 36 k-points) on 4 vCPUs (Intel Xeon), summing to 6.5 min.", "r²SCAN single point, 5 runs (spin-polarised): from 28 s (22 atoms, 18 k-points, light settings) to 1.7 min (22 atoms, 96 k-points) on 16 vCPUs (Intel Xeon), summing to 4.6 min.", "r²SCAN relaxation (11 atoms, 36 k-points, spin-polarised, 8 steps): 53 s on 16 vCPUs (AMD EPYC).", "r²SCAN single point with band energies, 2 runs (11 atoms, 192 k-points, spin-polarised): 80 s (bands at 32 k-points) and 88 s (bands at 84 k-points) on 16 vCPUs (Intel Xeon).", "r²SCAN single point with band energies (11 atoms, 3×3×3 k-mesh, bands at 16 k-points, spin-polarised): 48 s on 4 vCPUs (Intel Xeon).", "r²SCAN+SOC single point with band energies, 2 runs (11 atoms, 3×3×3 k-mesh): 3.2 min (bands at 16 k-points) and 4.3 min (with a search for the band edges over many further k-points) on 16 vCPUs (Intel Xeon).", "Together these used 4.7 vCPU-hours."]}}